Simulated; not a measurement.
{"material": "amorphous SiO₂/largely crystalline HfO₂ with an oxide layer of 75% Dy and 25% Ba", "family": "dipole layers between amorphous silica and largely crystalline hafnia", "design": {"dopant": "Dy", "codopant": "Ba", "share": 25}, "added_cations_1e14_per_cm2": {"Ba": 1.81, "Dy": 5.44}, "method": "Learned potentials made this structure. NEP89 quenched the two films, and PET-MAD relaxed them, and then, with every mass set to 25 u, melted the middle of the stack at 5000 K, held it at 3200 K for 4.5 ps, cooled it to 1400 K in 9 ps and then to 100 K, and relaxed it. r²SCAN in our DFT code at 500 eV (PAW, Γ point, dipole correction) then relaxed it for up to 12 steps, towards 0.12 eV/Å. Atoms tagged 0 stayed where the potentials put them, and those tagged 2 moved as one body. The undoped stacks' and crystalline oxides' values were calculated beforehand in our DFT code, with the same PAW files. A threshold shift is the vacuum step of a blank, which is the same stack with a layer of HfO₂, less this stack's. The learned potential is poor for open 4f shells, so it melted Y in place of Dy, and only the DFT relaxation tells the two apart. There Dy is trivalent, with its 4f electrons held in the core, so their levels are left out of the gap.", "check_against_measurements": "This method missed its check: for six elements, differences between mean shifts were 0.32 V off, where 0.25 was allowed and predicting no change gives 0.44. That supports a large change's direction, and not its size. The other quantities are unchecked. No measured shift was compared for Ba. Measured with Dy alone, in other stacks: about −0.25 V from a 1 nm cap, of which an unknown share reached the interface (Van Elshocht et al., Journal of Vacuum Science and Technology B 27, 209, 2009).", "limits": "There is no silicon channel, gate metal or fixed charge, and the layer was put at the interface by hand. The potentials have no explicit long-range electrostatics. PET-MAD's energies favour large dipoles more than r²SCAN's do, so it probably exaggerates differences between layers. The slab's free faces can set its gap. The melt's height is fixed by an assumed volume for each oxide, which the added thickness mostly repeats.", "note": "This is one small glass. Its step scatters from glass to glass by 0.6 to 1.2 V, depending on the layer, so only the mean of many is a prediction. A state's shares are as our DFT code divides it among the atoms, and another division would give other shares.", "caution": "Some of these results are doubtful; see the notes after them.", "zero_of_the_shifts": "The blank only adds HfO₂ to HfO₂, which should shift nothing, yet its vacuum step lies 0.26 ± 0.05 V from that of the stack with no layer, for an unknown cause. So the zero of these shifts is unsure by about that much, and those from the blank were mostly more negative than the measured ones.", "threshold_shift_of_all_cells_V": {"mean": -0.667, "standard_error": 0.075, "cells": 128, "mean_from_the_stack_with_no_layer": -0.402}, "r2SCAN": {"vacuum_step_hafnia_less_silica_eV": -0.848, "slab_gap_eV": 4.425, "highest_filled_state_shares": {"Si": 0.0, "O": 0.94, "Hf": 0.04, "Dy": 0.01, "Ba": 0.0}, "lowest_empty_state_shares": {"Si": 0.0, "O": 0.4, "Hf": 0.59, "Dy": 0.01, "Ba": 0.0}, "threshold_shift_V": -0.779, "largest_force_left_eV_per_angstrom": 0.113, "dopants": {"Ba": {"effective_coordination_number": 4.91, "oxygen_bond_angstrom": 2.656, "share_of_its_oxygens_on_Si": 1.0, "share_of_its_oxygens_on_Hf": 0.0}, "Dy": {"effective_coordination_number": 5.82, "oxygen_bond_angstrom": 2.305, "share_of_its_oxygens_on_Si": 0.5, "share_of_its_oxygens_on_Hf": 0.58}}, "Si_O_Si_bridges": 41, "oxygens_on_one_Si": 14, "O_O_bonds": 0}, "structure_from_the_learned_potentials": {"cell_angstrom": [10.5, 10.5, 29.0], "elements": "Si Si O O Si O O Si O Si Si Si O O O O Si Si O O O O Si O O O O O Si O Si O O O O O Si O Si O Si O O O O O O O O O Si O Si Si Si Si O Si O O O O O Si Si O O O O O O Si O O O O O O Hf O O O O O Hf O O Hf O Hf O O Hf O O O Hf Hf O Hf Hf O O Hf O O O O Hf Hf O Hf Hf Hf O O O O Hf O O O O O O O Hf O Hf Hf O O Hf O O O O Hf Hf Hf O Hf O O Dy O Ba O Dy O O O Dy Dy O Dy O O Dy Ba O O O", "tags": "1001111011100101110100101010010110101001110001111110100011100001001110101122122121122222211111211212222112122221212111122211111121222121212111221111111111111111111", "positions_angstrom": [[4.658, 4.424, 13.818], [10.06, 7.42, 6.121], [2.42, 7.739, 7.26], [3.694, 7.985, 9.585], [2.323, 5.772, 15.178], [10.37, 3.461, 8.777], [4.981, 4.364, 12.229], [6.4, 3.985, 6.668], [6.661, 0.476, 10.843], [2.296, 1.475, 11.865], [7.214, 4.468, 15.282], [7.18, 6.887, 5.815], [9.618, 8.591, 7.173], [3.578, 0.486, 12.244], [2.889, 2.609, 8.184], [0.603, 9.255, 9.439], [9.414, 5.639, 11.348], [8.711, 3.665, 8.986], [6.654, 5.325, 5.725], [10.05, 4.676, 12.444], [2.307, 5.9, 5.464], [6.117, 7.909, 5.084], [3.707, 4.343, 11.229], [0.992, 3.598, 6.658], [4.32, 4.158, 9.752], [8.722, 7.001, 5.255], [10.299, 6.737, 10.417], [6.251, 1.048, 8.231], [8.091, 9.01, 7.538], [2.758, 3.069, 11.607], [3.432, 8.661, 8.11], [1.862, 0.886, 10.393], [2.696, 4.574, 16.258], [0.709, 1.144, 8.105], [8.253, 2.133, 9.41], [4.889, 4.062, 7.237], [8.819, 8.247, 12.897], [2.571, 5.163, 7.938], [4.986, 8.916, 5.709], [1.74, 8.114, 11.431], [1.487, 0.076, 9.049], [9.83, 8.973, 11.773], [0.806, 8.001, 5.217], [0.138, 6.085, 6.882], [6.625, 2.439, 6.086], [4.954, 9.797, 14.147], [8.537, 5.403, 15.305], [7.472, 9.068, 12.916], [7.79, 3.184, 14.497], [8.578, 4.786, 10.191], [3.152, 7.485, 11.068], [2.778, 10.134, 8.102], [0.308, 8.258, 10.704], [1.266, 2.675, 7.992], [3.678, 4.028, 8.304], [6.469, 0.862, 6.607], [3.106, 5.877, 11.179], [3.761, 9.592, 13.106], [5.879, 5.248, 14.568], [7.447, 4.266, 7.867], [7.717, 10.283, 6.55], [4.834, 8.659, 7.316], [3.55, 8.438, 5.023], [7.302, 0.798, 9.446], [1.484, 5.181, 6.712], [7.299, 7.582, 7.3], [1.165, 1.341, 12.988], [7.958, 9.728, 9.006], [8.462, 6.768, 12.166], [5.354, 0.035, 5.682], [4.154, 8.292, 12.087], [2.321, 7.546, 5.645], [5.103, 7.775, 20.134], [4.554, 2.974, 14.469], [3.737, 4.364, 23.926], [6.182, 7.858, 23.974], [5.556, 2.002, 19.261], [6.502, 6.107, 22.162], [7.619, 0.859, 22.442], [9.642, 8.326, 14.287], [3.781, 6.103, 21.966], [2.987, 9.276, 18.111], [10.438, 8.057, 19.658], [9.036, 9.606, 21.965], [7.619, 4.358, 22.448], [8.99, 7.859, 23.923], [3.736, 0.859, 23.917], [2.37, 7.856, 22.444], [6.177, 0.854, 23.967], [1.596, 4.448, 18.19], [5.122, 4.263, 20.439], [10.386, 4.203, 19.492], [9.155, 9.676, 19.8], [8.004, 9.597, 18.16], [8.983, 0.861, 23.918], [5.4, 0.818, 16.636], [1.552, 7.857, 18.375], [10.284, 6.106, 23.551], [0.586, 8.704, 16.821], [2.37, 4.358, 22.448], [5.035, 9.604, 23.545], [6.501, 2.609, 22.16], [1.256, 9.607, 22.164], [6.368, 3.927, 18.81], [2.258, 2.46, 18.278], [6.181, 4.354, 23.977], [2.548, 7.895, 20.326], [9.029, 2.612, 21.966], [5.032, 6.105, 23.553], [2.367, 0.858, 22.446], [3.78, 2.614, 21.967], [9.353, 6.186, 19.599], [7.622, 7.856, 22.447], [3.725, 2.696, 19.84], [1.251, 6.106, 22.157], [10.236, 0.928, 19.013], [5.82, 5.96, 18.673], [7.952, 7.907, 20.313], [9.167, 2.606, 19.818], [8.988, 4.364, 23.923], [3.783, 9.604, 21.961], [1.25, 2.607, 22.156], [2.979, 0.823, 20.338], [5.647, 9.847, 19.05], [2.522, 4.394, 20.218], [0.356, 6.149, 17.983], [0.64, 1.458, 17.164], [7.98, 0.828, 20.342], [10.282, 9.606, 23.553], [4.149, 5.986, 19.97], [0.932, 7.854, 23.973], [0.926, 0.858, 23.975], [5.032, 2.607, 23.552], [3.041, 7.102, 15.781], [0.93, 4.354, 23.974], [7.917, 4.402, 20.185], [3.739, 7.857, 23.916], [3.874, 9.487, 19.9], [10.281, 2.607, 23.55], [6.568, 7.94, 18.651], [6.537, 4.278, 16.739], [6.687, 0.764, 18.136], [6.506, 9.605, 22.154], [9.029, 6.109, 21.965], [3.897, 9.281, 16.045], [5.516, 7.942, 16.911], [6.63, 1.052, 13.393], [2.507, 9.213, 14.031], [0.635, 10.186, 14.468], [0.736, 5.778, 14.968], [7.899, 2.51, 18.275], [2.229, 0.767, 16.071], [9.994, 3.827, 14.506], [9.713, 7.07, 16.175], [3.281, 5.309, 13.912], [4.729, 5.866, 16.756], [0.354, 3.396, 16.795], [10.009, 1.133, 15.59], [3.796, 2.356, 16.407], [6.502, 8.3, 10.769], [8.286, 6.714, 18.043], [2.923, 6.212, 18.333], [4.35, 3.857, 18.052]]}, "structure_after_r2SCAN": {"cell_angstrom": [10.5, 10.5, 29.0], "elements": "Si Si O O Si O O Si O Si Si Si O O O O Si Si O O O O Si O O O O O Si O Si O O O O O Si O Si O Si O O O O O O O O O Si O Si Si Si Si O Si O O O O O Si Si O O O O O O Si O O O O O O Hf O O O O O Hf O O Hf O Hf O O Hf O O O Hf Hf O Hf Hf O O Hf O O O O Hf Hf O Hf Hf Hf O O O O Hf O O O O O O O Hf O Hf Hf O O Hf O O O O Hf Hf Hf O Hf O O Dy O Ba O Dy O O O Dy Dy O Dy O O Dy Ba O O O", "tags": "1001111011100101110100101010010110101001110001111110100011100001001110101122122121122222211111211212222112122221212111122211111121222121212111221111111111111111111", "positions_angstrom": [[5.079, 4.401, 13.672], [10.06, 7.42, 6.121], [2.42, 7.739, 7.26], [3.72, 7.969, 9.554], [2.768, 5.805, 15.024], [10.381, 3.454, 8.771], [5.24, 4.275, 12.065], [6.4, 3.985, 6.668], [6.717, 0.436, 10.858], [2.36, 1.524, 11.838], [7.656, 4.515, 15.106], [7.18, 6.887, 5.815], [9.618, 8.591, 7.173], [3.655, 0.536, 12.105], [2.889, 2.609, 8.184], [0.688, 9.229, 9.412], [9.579, 5.591, 11.306], [8.722, 3.657, 8.985], [6.654, 5.325, 5.725], [10.314, 4.615, 12.322], [2.307, 5.9, 5.464], [6.117, 7.909, 5.084], [3.85, 4.342, 11.224], [0.992, 3.598, 6.658], [4.367, 4.165, 9.715], [8.722, 7.001, 5.255], [10.413, 6.69, 10.332], [6.251, 1.048, 8.231], [8.091, 9.01, 7.538], [2.859, 3.107, 11.61], [3.432, 8.661, 8.11], [1.833, 0.942, 10.388], [3.166, 4.658, 16.142], [0.709, 1.144, 8.105], [8.258, 2.127, 9.394], [4.889, 4.062, 7.237], [9.039, 8.2, 12.897], [2.571, 5.163, 7.938], [4.986, 8.916, 5.709], [1.816, 8.067, 11.429], [1.505, 0.095, 9.053], [9.886, 8.932, 11.662], [0.806, 8.001, 5.217], [0.138, 6.085, 6.882], [6.625, 2.439, 6.086], [5.202, 9.925, 13.938], [8.983, 5.434, 15.135], [7.674, 8.979, 13.01], [8.233, 3.19, 14.399], [8.636, 4.772, 10.198], [3.254, 7.495, 11.059], [2.778, 10.134, 8.102], [0.407, 8.209, 10.65], [1.266, 2.675, 7.992], [3.678, 4.028, 8.304], [6.469, 0.862, 6.607], [3.299, 5.894, 11.208], [3.949, 9.694, 12.983], [6.332, 5.251, 14.331], [7.447, 4.266, 7.867], [7.717, 10.283, 6.55], [4.834, 8.659, 7.316], [3.55, 8.438, 5.023], [7.31, 0.788, 9.446], [1.484, 5.181, 6.712], [7.299, 7.582, 7.3], [1.292, 1.405, 13.025], [7.966, 9.726, 8.998], [8.689, 6.702, 12.208], [5.354, 0.035, 5.682], [4.277, 8.356, 12.005], [2.321, 7.546, 5.645], [5.584, 7.922, 19.961], [5.011, 2.977, 14.375], [4.24, 4.515, 23.772], [6.685, 8.009, 23.82], [6.0, 2.141, 19.013], [7.005, 6.257, 22.008], [8.122, 1.009, 22.288], [9.97, 8.344, 14.212], [4.284, 6.254, 21.812], [3.451, 9.418, 17.961], [10.91, 8.229, 19.487], [9.539, 9.757, 21.811], [8.122, 4.508, 22.294], [9.493, 8.01, 23.769], [4.239, 1.01, 23.763], [2.873, 8.006, 22.29], [6.68, 1.005, 23.813], [2.097, 4.591, 18.065], [5.627, 4.399, 20.288], [10.878, 4.335, 19.369], [9.62, 9.826, 19.657], [8.49, 9.722, 18.0], [9.486, 1.011, 23.764], [5.934, 0.91, 16.435], [2.021, 7.994, 18.232], [10.787, 6.257, 23.397], [1.077, 8.774, 16.598], [2.873, 4.508, 22.294], [5.538, 9.755, 23.391], [7.004, 2.759, 22.006], [1.759, 9.758, 22.01], [6.853, 4.07, 18.648], [2.738, 2.604, 18.176], [6.684, 4.504, 23.823], [3.028, 8.043, 20.167], [9.532, 2.762, 21.812], [5.536, 6.256, 23.399], [2.87, 1.009, 22.292], [4.283, 2.765, 21.813], [9.824, 6.329, 19.464], [8.125, 8.007, 22.293], [4.221, 2.844, 19.708], [1.754, 6.257, 22.003], [10.719, 1.065, 18.908], [6.305, 6.094, 18.505], [8.43, 8.041, 20.149], [9.645, 2.76, 19.677], [9.491, 4.515, 23.769], [4.286, 9.755, 21.807], [1.753, 2.758, 22.002], [3.485, 0.964, 20.187], [6.127, 9.993, 18.878], [3.023, 4.56, 20.075], [0.847, 6.278, 17.877], [1.123, 1.629, 17.083], [8.444, 0.979, 20.183], [10.786, 9.757, 23.399], [4.644, 6.125, 19.809], [1.435, 8.005, 23.819], [1.429, 1.009, 23.821], [5.535, 2.758, 23.398], [3.505, 7.155, 15.558], [1.434, 4.505, 23.82], [8.403, 4.549, 20.033], [4.242, 8.008, 23.762], [4.36, 9.63, 19.739], [10.784, 2.758, 23.396], [7.035, 8.075, 18.476], [6.959, 4.386, 16.562], [7.189, 0.889, 17.956], [7.009, 9.756, 22.0], [9.532, 6.259, 21.811], [4.295, 9.325, 15.879], [5.947, 8.053, 16.755], [7.022, 1.056, 13.4], [2.777, 9.288, 13.987], [0.916, 10.164, 14.572], [1.183, 5.786, 14.813], [8.38, 2.656, 18.128], [2.673, 0.897, 15.994], [10.425, 3.763, 14.387], [10.188, 7.044, 16.037], [3.705, 5.278, 13.778], [5.185, 5.958, 16.59], [0.819, 3.548, 16.688], [10.395, 1.267, 15.598], [4.295, 2.417, 16.338], [6.679, 8.255, 10.865], [8.774, 6.822, 17.888], [3.419, 6.377, 18.161], [4.8, 4.033, 17.93]]}, "notes_on_the_results": {"known_limit": "Where our DFT code holds a lanthanide's 4f shell in the core, it uses pslibrary's PAW files with an added f projector. That projector was set by agreement with VASP, so a repeat in VASP isn't wholly independent. "}, "run_times": ["melt and quench of 2 cells with the learned potential PET-MAD, 64 runs (163 atoms): 2,041 to 4,757 s each on 4 vCPUs (AMD EPYC, Intel Xeon).", "r²SCAN relaxation in our DFT code, 128 runs (163 atoms): 119 to 1,450 s each on 16 vCPUs (AMD EPYC, Intel Xeon).", "HSE06 single point in our DFT code, 4 runs (163 atoms): 458 to 1,595 s each on 16 vCPUs (AMD EPYC, Intel Xeon)."]}